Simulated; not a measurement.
{"formula": "ZrO2", "space_group": "P2_1/c", "property": "elastic stiffness", "method": {"name": "r²SCAN, from the stresses under strains of about 1% with the atoms relaxed, at 0 K", "program": "dft", "known_error": "In our tests of r²SCAN on semiconductors and insulators without moments, the bulk modulus was typically 6% from the measured one (167 crystals), and the shear modulus 4%, mostly too high (57)."}, "notes": ["The constants are the independent ones, in Voigt's notation, with x along a and y in the plane of a and b.", "The first three moduli are a polycrystal's, as Hill's means of Reuss's and Voigt's bounds, and they give the sound speeds and the Debye temperature. The hydrostatic bulk modulus is a single crystal's, in the limit of zero pressure. The minimum conductivity is Cahill's estimate of what vibrations alone would carry in the same solid fully disordered, at high temperature, and isn't the crystal's.", "An elastically stable crystal can still have unstable vibrations.", "The remaining notes are on the crystal's structure and ground state.", "The gap in r²SCAN is typically 20 to 30% too narrow, by our tests."], "structure": {"cell": {"a": 5.154, "b": 5.226, "c": 5.332, "beta": 99.41}, "sites": [["Zr", "4e", 0.2239, 0.0422, 0.2903], ["O", "4e", 0.0503, 0.7428, 0.5224], ["O", "4e", 0.4313, 0.1673, 0.6551]], "relaxed_in": "r²SCAN", "starting_structure": "a measured one from the Crystallography Open Database"}, "values": {"bulk_modulus_GPa": 189, "shear_modulus_GPa": 91.6, "young_modulus_GPa": 237, "poisson_ratio": 0.29, "elastically_stable": true, "elastic_constants_GPa": {"C11": 320, "C12": 175, "C13": 88.5, "C22": 397, "C23": 165, "C33": 250, "C44": 86.1, "C55": 88.7, "C66": 129, "C15": 47.5, "C25": -6.0, "C35": 9.0, "C46": -9.8}, "density_g_per_cm3": 5.78, "hydrostatic_bulk_modulus_GPa": 176, "bulk_modulus_bounds_GPa": [176, 203], "shear_modulus_bounds_GPa": [86.5, 96.7], "universal_anisotropy_index": 0.74, "bulk_over_shear_modulus": 2.07, "young_moduli_along_x_y_z_GPa": [214, 230, 179], "linear_compressibilities_along_x_y_z_per_TPa": [2.44, 0.13, 3.11], "longitudinal_sound_speed_km_per_s": 7.34, "transverse_sound_speed_km_per_s": 3.98, "mean_sound_speed_km_per_s": 4.44, "debye_temperature_K": 581, "minimum_lattice_thermal_conductivity_W_per_m_K": 1.6}, "measured": ["The measured bulk modulus is 187 GPa (quoted by Delarmelina et al., Physical Chemistry Chemical Physics, 2020).", "The measured isotropic Young's modulus is 244 GPa, extrapolated to zero porosity, at 0 °C, from a fit to published data, on polycrystals (assessed by Munro, Journal of Research of the National Institute of Standards and Technology, 2004).", "Crystals usually soften as they warm, so a modulus that is measured at room temperature tends to lie below the true one at 0 K.", "Measured: Poisson's ratio 0.3 (monoclinic, ceramic).", "Measured: Young's modulus 241 GPa (monoclinic).", "Measured: Young's modulus 240 GPa (monoclinic, ceramic).", "Measured: bulk modulus 159 GPa (powder, 298 K, synchrotron X-ray diffraction under hydrostatic pressure).", "Measured: bulk modulus 210 GPa (ZrO2 type, 7-coordinated).", "Measured: density 5.73 g/cm³ (baddeleyite, single crystal, approximate, natural mineral).", "Measured: density 5.89 g/cm³ (monoclinic, 298 K).", "Measured: density 5850 kg/m³, or 5.85 g/cm³ (monoclinic baddeleyite, 298 K).", "Measured on ZrO2 (phase not stated): longitudinal speed of sound 7020 m/s (ceramic, sample density 5.70 g/cm3).", "Measured: shear modulus 96.3 GPa (monoclinic, polycrystal, 298 K).", "Measured: shear modulus 97 GPa (baddeleyite).", "Measured on ZrO2 (phase not stated): transverse speed of sound 3660 m/s, or 3.66 km/s (ceramic, sample density 5.70 g/cm3).", "Measured on ZrO2 (phase not stated): transverse speed of sound 3660 m/s (ceramic, sample density 5.70 g/cm3)."], "ground_state": {"method": "r²SCAN", "program": "dft", "energy_above_hull_meV_per_atom": 0, "magnetic_order": "none"}, "run_times": {"this_property": ["r²SCAN relaxation in a fixed cell for the elastic constants, 9 runs (12 atoms, 126 k-points): from 9 s (3 steps) to 47 s (7 steps) on 16 vCPUs, summing to 3.7 min."]}}